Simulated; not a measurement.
{"formula": "FeSnIrO6", "space_group": "P-31c", "property": "Mössbauer parameters", "of": {"nucleus": "119Sn"}, "method": {"name": "r²SCAN", "program": "dft", "known_error": "In our tests its isomer shifts missed 27 measured ones by 0.12 mm/s on average, and its splittings were typically a quarter off, and too large for tin(II)."}, "notes": ["The parameters are for atoms at rest. Velocities are for the γ ray of 23.87 keV. They are calculated without the U, on the structure and in the magnetic order that r²SCAN+U gave. The splitting has the sign of eQVzz, for the excited level's tabulated quadrupole moment Q of −132 mb (Stone, IAEA, INDC(NDS)-0833, 2021).", "The hyperfine field rests on the calculated magnetic order, leaves out its orbital and dipolar parts, and isn't given as a value. At Sb in Pd₂MnSb it was 15% too large (Phys. Rev. C 13, OSTI 7362589).", "The isomer shift is against CaSnO₃ or SnO₂, from the density at the nucleus by a straight line that is fitted to the measured shifts of 27 sites. How well it ranks similar crystals hasn't been tested.", "Spin–orbit coupling is left out, which can move the gradients at and beside Sn and Ir. In our tests it moved some heavy elements' by next to nothing, and Bi's in Bi₂Se₃ by over half.", "The gradients are those of the magnetic state, whose order, uneven filling of the orbitals or slight distortion can give a site a gradient or an asymmetry that the structure's symmetry forbids.", "The remaining notes are on the crystal's structure and ground state.", "The magnetic orders were compared without spin–orbit coupling, which is strong on Ir, and can change which is lowest.", "r²SCAN+U can choose the wrong magnetic order, or give one to a crystal that really has none."], "caution": "The crystal's structure or ground state is in some doubt; see the notes after the results.", "values": {"sites": {"Sn": {"isomer_shift_mm_per_s": 0.4, "quadrupole_splitting_mm_per_s": -0.44, "Vzz_1e21_V_per_m2": 5.3, "asymmetry": 0, "Vzz_axis": "along c", "contact_hyperfine_field_T": null}}}, "structure": {"cell": {"a": 5.165, "c": 8.601}, "sites": [["Fe", "2b", 0, 0, 0], ["Sn", "2c", "1/3", "2/3", 0.25], ["Ir", "2d", "2/3", "1/3", 0.25], ["O", "12i", 0.0148, 0.3459, 0.6266]], "relaxed_in": "r²SCAN+U (U = 2.5 eV on Fe)", "starting_structure": "a calculated one from the Alexandria database"}, "ground_state": {"method": "r²SCAN+U", "program": "dft", "energy_above_hull_meV_per_atom": 151, "magnetic_order": "ferrimagnetic"}, "notes_on_the_results": {"notes": ["At Sn the calculation gives a contact hyperfine field of +21.4 T, counted as positive along the crystal's net spin moment.", "By Löwdin's projections, Sn's valence shell holds 0.88 s and 1.45 p electrons, of which the p orbital along the axis of Vzz holds 0.46 electrons, and the two across it 0.50 each on average. These counts move charge from anions to cations, so they compare only between sites with like neighbours, and to about 0.03 electron. In our tests an imbalance of under 0.2 electron followed the gradient poorly. In a few test crystals an s electron was worth about +3.6 mm/s of shift, and a p electron −0.4.", "The remaining notes are on the crystal's structure and ground state.", "The Ir ions lie on a symmetry axis and, by a rough count from the net moment, may have their d level partly filled, and no run started from a Jahn–Teller distortion that alternates from ion to ion. So r²SCAN+U could have missed a gap that needs such a distortion, or an order of the orbitals or charges.", "The electrons with a U may settle in several states, and this is the lowest that a search found in this cell.", "The crystal comes out as a metal with its U, which suits insulators: a U favours moments, and an order of charges or orbitals that would open a gap can be missed.", "Spin–orbit coupling takes the ground state's density of states at the Fermi level from 0.25 to 0.15 per eV per atom."]}, "run_times": {"this_property": ["r²SCAN single point (18 atoms, 48 k-points, spin-polarised): 28 s on 4 vCPUs (AMD EPYC).", "r²SCAN single point, 2 runs (18 atoms, 600 k-points, spin-polarised): 33 to 39 s each on 16 vCPUs (AMD EPYC).", "r²SCAN single point with electric field gradients, 2 runs (18 atoms, spin-polarised): 28 s (600 k-points) and 52 s (1,029 k-points) on 16 vCPUs (AMD EPYC).", "Together these used 42 vCPU-minutes."]}}